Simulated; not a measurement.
{"reaction": "Al(iBu)3 → AlH(iBu)2 + Me2C=CH2", "what": "β-Hydride elimination from iBu in triisobutylaluminium (TIBA), in the gas", "ligands": {"iBu": "isobutyl"}, "about": "Each species is calculated as one uncharged molecule in vacuum, in its lowest form found, whatever its form in a real solid, liquid or vapour. Molecules are chosen to fill series, and some have never been made.", "series": ["β-Hydride elimination from iBu in M(iBu)3, in the gas", "β-Hydride elimination from X in AlX3, in the gas", "β-Hydride elimination from iBu in Al(iBu)Z2, in the gas"], "method": {"program": "The DFT code, in Gaussian basis sets, with all electrons and scalar relativity (X2C).", "structures": "Shapes, conformers and spins were searched with the learned potential OrbMol-v2. The lowest few of each spin were then relaxed in PBE0-D3(BJ), which also gave the harmonic vibrations. That used x2c-TZVPPall on C and H, and the energies' basis on other atoms.", "energies": "Single points on those structures, each with a search for lower electronic states, in x2c-TZVPPall (quadruple zeta from K on) with added diffuse functions, and with no counterpoise correction. Open shells are unrestricted, and so is a singlet where that lowers it. Each species has the spin that is lowest in ωB97M-V, which is the main method. ωB97M(2) is a double hybrid.", "CCSD(T)": "On restricted Hartree–Fock orbitals, in x2c-TZVPPall, plus MP2's change on going to x2c-QZVPPall with added diffuse functions. Hf to Hg instead have cc-pwCVTZ-PP and cc-pwCVQZ-PP, with core potentials. The valence is correlated, with any shells just under it, and the rest is frozen. It isn't extrapolated to a complete basis.", "thermal_terms": "An ideal gas at 1 bar, of rigid rotors with PBE0-D3(BJ)'s unscaled harmonic vibrations. The entropy of modes under about 100 cm⁻¹ is damped by Grimme's formula. Only one conformer counts, so entropies and free energies of floppy molecules are rough. All the methods share these terms, and the spin–orbit shift.", "charges_and_bond_orders": "Intrinsic charges and spin populations come from the DFT code's own form of intrinsic atomic orbitals, and bond orders are Wiberg–Mayer indices in similar orbitals.", "spin_orbit_coupling": "Only degenerate radicals' first-order lowering is counted, from their PBE0 orbitals, or for a free atom from the DFT code's built-in PBE atom."}, "check_against_measurements": "This kind of step is unchecked, as the check had no such case. On 16 measured enthalpies of reductive elimination (of H2, CH4, SiH4 or a halogen, mostly from groups 13 and 14), ωB97M-V is off by a mean of 11 kJ/mol (3.7%), and passes the marks that were set beforehand.", "check_of_the_search": "Of 139 random reactions that were searched again, with 2.5 times the effort and other random starts, 0 of 263 species and 2 of 32 saddles came out over 4 kJ/mol lower. The largest fall in a barrier was 41 kJ/mol (13%). The reaction enthalpies moved by a mean of 0.1 kJ/mol (0.04%). That leaves out 1 whose repeat hadn't ended.", "products_less_reactants": {"enthalpy_at_298_K_kJ_per_mol": {"ωB97M-V": 107.8, "PBE0-D3(BJ)": 115.3, "r²SCAN-D4": 107.5, "ωB97M(2)": 106.5, "CCSD(T)": 103.5}, "agreement": "The 5 values agree on its sign. They span 12 kJ/mol, or 11% of ωB97M-V's.", "its_parts_kJ_per_mol": {"ωB97M-V electronic energy": 124.1, "spin–orbit shift": 0.0, "PBE0-D3(BJ) zero-point energy": -17.2, "heating to 298 K": 0.9}, "PBE0-D3(BJ)_entropy_at_298_K_J_per_mol_K": 183, "ωB97M-V_Gibbs_energy_at_1_bar_kJ_per_mol": {"298 K": 53, "500 K": 13, "700 K": -27}, "D3(BJ)_dispersion's_part_of_PBE0's_value_kJ_per_mol": 15.9}, "barrier": {"path": "One step, in the reactant's spin, in which a hydrogen moves from the ligand's β carbon to the centre, through a four-membered ring. No other mechanism was searched, and one may be faster.", "search": "It's the lowest found in 48 tries with the learned potential OrbMol-v2, refined in PBE0-D3(BJ). Only the potential's own saddle, which lies close by, was followed downhill to both sides.", "check_against_measurements": "A check on 9 measured activation energies (of β-hydride elimination from alkyls of B, Al and Ga, and of the decay of SiH4, Si2H6 and GeH4) missed its marks, as only 5 gave a saddle in PBE0. With ωB97M-V added for such saddles, 9 of the same cases give one, and ωB97M-V is off by a mean of 10 kJ/mol (6.3%), and most on Si2H6, whose saddle lies under its products. Its changes between like molecules are 83% off, and too few are clear for a verdict.", "notes": ["In enthalpy the saddle lies below the separate products, so parting those takes more than this barrier."], "from_the_separate_reactants_to_the_saddle_without_tunnelling": {"enthalpy_at_298_K_kJ_per_mol": {"ωB97M-V": 106.8, "PBE0-D3(BJ)": 99.1, "r²SCAN-D4": 86.5, "ωB97M(2)": 109.7, "CCSD(T)": 109.7}, "agreement": "The 5 values agree on its sign. They span 23 kJ/mol, or 22% of ωB97M-V's.", "its_parts_kJ_per_mol": {"ωB97M-V electronic energy": 119.6, "spin–orbit shift": 0.0, "PBE0-D3(BJ) zero-point energy": -11.5, "heating to 298 K": -1.3}, "PBE0-D3(BJ)_entropy_at_298_K_J_per_mol_K": 1, "ωB97M-V_Gibbs_energy_at_1_bar_kJ_per_mol": {"298 K": 107, "500 K": 105, "700 K": 104}, "D3(BJ)_dispersion's_part_of_PBE0's_value_kJ_per_mol": -2.2}, "saddle_in_PBE0-D3(BJ)": {"imaginary_wavenumber_cm⁻¹": 594, "breaking": [{"bond": "C–H", "length_Å": 1.758, "order": 0.24}, {"bond": "Al–C", "length_Å": 2.116, "order": 0.46}], "forming": [{"bond": "Al–H", "length_Å": 1.667, "order": 0.56}], "moving_hydrogen's_intrinsic_charge_e": -0.17, "centre's_intrinsic_charge_e": 0.88, "atoms_Å": "Al 0.000 0.000 0.000; C -3.153 -0.228 0.682; C -2.115 0.836 0.487; C -2.114 1.954 1.486; C -1.630 1.080 -0.807; H -3.193 -0.571 1.715; H -2.973 -1.083 0.031; H -4.126 0.197 0.417; H -0.911 -0.069 1.394; H -2.167 1.584 2.509; H -1.230 2.582 1.381; H -2.994 2.578 1.294; H -2.018 0.490 -1.629; H -1.260 2.070 -1.047; C 1.287 -1.048 -2.882; C 0.117 -1.855 -2.339; C 0.178 -3.288 -2.852; C 0.064 -1.803 -0.811; H 1.222 0.005 -2.594; H 1.334 -1.090 -3.973; H 2.233 -1.436 -2.493; H -0.805 -1.405 -2.730; H -0.670 -3.873 -2.488; H 1.092 -3.778 -2.503; H 0.174 -3.329 -3.945; H -0.785 -2.395 -0.450; H 0.955 -2.310 -0.411; C 2.644 -0.194 1.992; C 2.824 0.514 0.657; C 4.003 1.477 0.721; C 1.538 1.223 0.226; H 3.559 -0.704 2.303; H 1.845 -0.940 1.952; H 2.379 0.525 2.773; H 3.063 -0.249 -0.095; H 4.160 1.970 -0.241; H 4.930 0.965 0.994; H 3.818 2.256 1.467; H 1.294 2.000 0.963; H 1.712 1.754 -0.717"}}, "rates": {"method": "Transition-state theory for this one path, with no tunnelling or recrossing. It's capped where the step or its reverse would outrun the collisions of hard spheres 5 Å across. It's the forward rate alone, in the high-pressure limit, so a small molecule at a reactor's pressure can be far slower, and a surface far faster. The rates aren't checked against measurements, and an error of 10 kJ/mol changes one 8-fold at 300 °C. The methods share their entropies, whose error can be tenfold too, and isn't in the spread.", "200 °C": {"log10_of_the_rate_per_s": {"ωB97M-V": 1.4, "PBE0-D3(BJ)": 2.2, "r²SCAN-D4": 3.6, "ωB97M(2)": 1.0, "CCSD(T)": 1.0}, "spread_across_methods_in_powers_of_ten": 2.6, "in_ωB97M-V": {"set_by": "the saddle", "ΔH_kJ_per_mol": 107, "log10_of_the_prefactor_of_exp(−ΔH/RT)_per_s": 13.1}}, "300 °C": {"log10_of_the_rate_per_s": {"ωB97M-V": 3.5, "PBE0-D3(BJ)": 4.2, "r²SCAN-D4": 5.4, "ωB97M(2)": 3.3, "CCSD(T)": 3.3}, "spread_across_methods_in_powers_of_ten": 2.1, "in_ωB97M-V": {"set_by": "the saddle", "ΔH_kJ_per_mol": 106, "log10_of_the_prefactor_of_exp(−ΔH/RT)_per_s": 13.2}}, "400 °C": {"log10_of_the_rate_per_s": {"ωB97M-V": 5.1, "PBE0-D3(BJ)": 5.7, "r²SCAN-D4": 6.7, "ωB97M(2)": 4.9, "CCSD(T)": 4.9}, "spread_across_methods_in_powers_of_ten": 1.8, "in_ωB97M-V": {"set_by": "the saddle", "ΔH_kJ_per_mol": 106, "log10_of_the_prefactor_of_exp(−ΔH/RT)_per_s": 13.3}}}, "species": [{"species": "Al(iBu)3", "name": "triisobutylaluminium (TIBA)", "formula": "C12H27Al", "spin": "singlet", "starts_relaxed": {"by the learned potential": 48, "by DFT, until clearly higher": 2}, "in_PBE0-D3(BJ)": {"bonds_to_the_centre": [{"ligand": "iBu", "count": 3, "distances_Å": {"Al–C": 1.97}, "bond_order": 0.81, "relaxed_force_constant_N_per_m": 215, "ligand's_intrinsic_charge_e": -0.36}], "angles_degrees": {"C–Al–C": [120]}, "centre's_charge_e": {"intrinsic": 1.08, "Bader": 2.28}, "dipole_moment_D": 0.19, "highest_filled_level_eV": -6.9, "orbital_gap_eV": 6.52, "zero_point_energy_kJ_per_mol": 953.1, "entropy_at_298_K_J_per_mol_K": 572, "strongest_harmonic_infrared_bands_[cm⁻¹,km/mol]": [[702, 161], [3019, 91], [3031, 95], [3085, 135], [3111, 259]], "atoms_Å": "Al 0.000 0.000 0.000; C -2.611 3.303 -1.027; C -1.334 2.544 -0.690; C -0.264 2.812 -1.739; C -1.582 1.040 -0.543; H -2.433 4.379 -1.105; H -3.377 3.141 -0.267; H -3.016 2.960 -1.984; H -0.963 2.927 0.268; H -0.072 3.880 -1.860; H 0.689 2.339 -1.475; H -0.572 2.416 -2.711; H -2.377 0.868 0.196; H -1.983 0.646 -1.486; C 0.515 -1.196 -3.051; C -0.245 -2.087 -2.078; C -0.120 -3.549 -2.486; C 0.232 -1.847 -0.643; H 0.375 -0.134 -2.823; H 0.189 -1.350 -4.082; H 1.588 -1.406 -3.006; H -1.306 -1.814 -2.138; H -0.684 -4.195 -1.810; H 0.927 -3.866 -2.450; H -0.486 -3.718 -3.502; H -0.306 -2.519 0.040; H 1.287 -2.142 -0.558; C 3.675 0.883 2.121; C 2.741 0.328 1.054; C 3.219 0.733 -0.334; C 1.291 0.767 1.275; H 4.705 0.546 1.973; H 3.359 0.576 3.119; H 3.675 1.977 2.096; H 2.783 -0.767 1.112; H 2.607 0.279 -1.122; H 4.253 0.430 -0.513; H 3.164 1.819 -0.456; H 0.974 0.492 2.291; H 1.237 1.863 1.249"}}, {"species": "AlH(iBu)2", "name": "hydridodiisobutylaluminium", "formula": "C8H19Al", "spin": "singlet", "starts_relaxed": {"by the learned potential": 32, "by DFT, until clearly higher": 3}, "in_PBE0-D3(BJ)": {"bonds_to_the_centre": [{"ligand": "H", "count": 1, "distances_Å": {"Al–H": 1.596}, "bond_order": 0.91, "relaxed_force_constant_N_per_m": 200, "ligand's_intrinsic_charge_e": -0.24}, {"ligand": "iBu", "count": 2, "distances_Å": {"Al–C": 1.966}, "bond_order": 0.83, "relaxed_force_constant_N_per_m": 215, "ligand's_intrinsic_charge_e": -0.36}], "angles_degrees": {"C–Al–C": [125], "C–Al–H": [118]}, "centre's_charge_e": {"intrinsic": 0.95, "Bader": 2.26}, "dipole_moment_D": 0.92, "highest_filled_level_eV": -7.11, "orbital_gap_eV": 6.27, "zero_point_energy_kJ_per_mol": 652.6, "entropy_at_298_K_J_per_mol_K": 466, "strongest_harmonic_infrared_bands_[cm⁻¹,km/mol]": [[748, 241], [1871, 303], [3035, 114], [3090, 90], [3113, 158]], "atoms_Å": "Al 0.000 0.000 0.000; H 0.850 1.225 -0.570; C -1.479 -0.940 3.995; C -1.436 -0.923 2.473; C -2.750 -0.399 1.910; C -0.256 -0.105 1.947; H -0.553 -1.342 4.411; H -1.605 0.074 4.385; H -2.308 -1.547 4.368; H -1.318 -1.959 2.134; H -2.767 -0.445 0.816; H -2.902 0.645 2.202; H -3.605 -0.973 2.274; H 0.682 -0.482 2.380; H -0.333 0.925 2.325; C -1.645 -3.566 -1.904; C -1.074 -2.693 -0.793; C 0.133 -3.367 -0.156; C -0.713 -1.295 -1.297; H -1.927 -4.555 -1.534; H -2.530 -3.107 -2.349; H -0.907 -3.703 -2.699; H -1.847 -2.595 -0.021; H 0.944 -3.468 -0.885; H 0.516 -2.791 0.692; H -0.108 -4.367 0.212; H 0.022 -1.383 -2.110; H -1.589 -0.832 -1.774"}}, {"species": "Me2C=CH2", "name": "isobutene", "formula": "C4H8", "smiles": "C=C(C)C", "spin": "singlet"}], "run_times": ["search over shapes, conformers and spins, with the learned potential OrbMol-v2, 3 runs (12 to 40 atoms): 18 to 460 s each on 4 vCPUs (AMD EPYC, Intel Xeon).", "PBE0-D3(BJ) relaxations and vibrations, in the DFT code (40 atoms): 331 s on 16 vCPUs (AMD EPYC).", "single points in four functionals, with PBE0's charges and bond orders, in the DFT code, 2 runs (40 atoms): 182 to 196 s each on 16 vCPUs (AMD EPYC).", "PBE0-D3(BJ) relaxations and vibrations, in the DFT code (28 atoms): 286 s on 8 vCPUs (AMD EPYC).", "single points in four functionals, with PBE0's charges and bond orders, in the DFT code (28 atoms): 156 s on 8 vCPUs (AMD EPYC).", "PBE0-D3(BJ) relaxations and vibrations, in the DFT code (12 atoms): 16 s on 4 vCPUs (AMD EPYC).", "single points in four functionals, with PBE0's charges and bond orders, in the DFT code (12 atoms): 53 s on 4 vCPUs (AMD EPYC).", "CCSD(T) in a triple-zeta basis, and MP2 in a quadruple-zeta one, in the DFT code, 2 runs (40 atoms): 62 to 67 s each on one H200.", "CCSD(T) in a triple-zeta basis, and MP2 in a quadruple-zeta one, in the DFT code (28 atoms): 669 s on 32 vCPUs (AMD EPYC).", "CCSD(T) in a triple-zeta basis, and MP2 in a quadruple-zeta one, in the DFT code (12 atoms): 16 s on 8 vCPUs (AMD EPYC).", "search for the saddle point, with the learned potential OrbMol-v2 (40 atoms): 1,627 s on 4 vCPUs (AMD EPYC).", "PBE0-D3(BJ) saddle search and vibrations, in the DFT code (40 atoms): 192 s on 16 vCPUs (AMD EPYC)."]}